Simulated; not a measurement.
{"film": "amorphous In–Ga–Zn oxide (In:Ga:Zn = 1:2:1)", "defect": "an oxygen vacancy", "method": "Plane-wave PAW DFT in VASP 6.6.1, with the potentials In_d, Ga_d_GW, Zn, O and H, at 450 eV, in a periodic amorphous cell of about 72 metal atoms, made self-consistent at the one k-point (¼, ¼, ¼). Each run begins with a rough one in PBEsol, which in a charged cell gives a BRMIX warning, as it starts from neutral atoms. Every run is a single point at a structure that r²SCAN relaxed in our DFT code, in a cell that a learned potential had quenched. A defect's structure is a minimum from a search about one site. It needn't be the lowest there, nor its charge the stable one. The cell has one defect for about 100 O, and a uniform background cancels any charge. Its O are matched to the perfect film's by the least movement, which also names any vacant site, and a distance from the defect is from the nearest of that site and its H. r²SCAN and LAK are meta-GGAs, and HSE06 is a screened hybrid. A quadrupole coupling, as NMR sees it, is C_Q = eQV_zz/h, where V_zz is the largest principal value in size of the electric field gradient at the nucleus, with the atoms at rest and no spin. η is that tensor's asymmetry, from 0 to 1, and near 1 the sign of C_Q means little. Q is 2.85783 for ²H, −25.58 for ¹⁷O, 772 for ¹¹⁵In, 107 for ⁷¹Ga and 122 for ⁶⁷Zn, in mb (Pyykkö, Mol. Phys. 116, 1328, 2018), the last good to 8%. The cores are frozen, so their polarisation is left out. The atoms described are any H, any hydroxyl's O, the nearest metal to any H on metal and, where electrons are trapped, the nearby metal or pair of metals whose spheres gain most s electrons in r²SCAN. Beside an H, those must also match the metals that hold the electrons in our DFT code. If that leaves no O or no metal, the most changed one is added, which is that within 4 Å whose 1s level the defect moves most, up or down. In, Ga and Zn count as bonded to O within 2.65, 2.35 and 2.5 Å, and to H within 2.45, 2.2 and 2.25, and H to O within 1.3.", "film's_making": "The film is modelled by 8 cubic, periodic and stoichiometric cells of 171 atoms, with no surface and no hydrogen of their own. A learned potential cooled each from a melt, at 10 K/ps from 1,900 to 700 K, at no pressure. r²SCAN relaxed the cells to zero pressure, though a cube keeps a shear stress of about 1 GPa, and aged them: it put a vacancy (neutral, and +2) or a proton at each O, or a hydride beside each metal atom, relaxed, undid that and relaxed again, and kept any form that was over 0.04 eV lower with no O–O or metal–metal bond. A wider search can still find lower ones. A sputtered or ALD film isn't made so, and its structure may differ.", "known_errors": "Against PySCF's r²SCAN with all electrons in 11 small molecules, the gradients at In, Ga and Zn were on average 10 to 12% too small with the usual potentials, and 2 to 4% with semicore ones, which free the next s and p shells. With either they were about 4% too small at O, and 3% too large at H. In four cells of amorphous InGaZnO₄, semicore potentials raised In's by 10%, Ga's by 9% and Zn's by 4%. No value here is corrected for that. In five defects' cells with the usual potentials, a cutoff of 600 eV or four k-points moved an element's in r²SCAN by under 1% on average. No larger cell was tried, and no second code has repeated a film.", "lab_check": "Against seven measured couplings of Zn, Ga and O in crystalline oxides and hydroxides, r²SCAN's median miss was 20%, which misses our bar of 15%, LAK's 20% and HSE06's 18%. r²SCAN's were 20 to 26% too small at three Ga, 43% at the one Zn, and up to 17% too large at three O. With semicore potentials, which we tried afterwards, its median miss was 18%. We found none at In or H, or in a film.", "series": "Quadrupole couplings: oxygen vacancies in amorphous In–Ga–Zn oxide (In:Ga:Zn = 1:2:1)", "cell": {"name": "cell 1, site 142", "atoms_with_no_defect": "In18 Ga36 Zn18 O99", "side_Å": 12.86, "film's_density_g/cm³": 5.66}, "charge": "+2", "metals_about_the_vacant_site_in_the_perfect_film": "InGa2", "atoms_within_4_Å_of_the_defect_or_described_below,_by_their_numbers_in_this_cell,_xyz_in_Å": "the vacant site: 0.00 0.00 0.00; O 167: 1.35 -0.39 -0.47; Ga 33: -0.03 -1.46 -1.30; O 94: -1.69 -1.28 -0.63; In 8: 0.21 2.41 0.27; Ga 36: 2.34 -0.18 1.11; Zn 54: -2.43 0.51 -0.83; O 110: 1.51 1.40 1.62; O 95: -1.21 2.11 -1.23; O 165: 0.29 -0.75 -2.99; In 6: 2.09 0.24 -2.35; O 102: -0.92 2.40 2.05; O 79: 1.86 -0.99 2.80; In 16: 0.13 1.08 3.34; O 122: 0.48 -3.22 -1.42; O 91: 1.42 2.28 -2.38; O 155: -1.10 -0.61 3.52; O 108: -3.54 1.42 0.58; O 106: -2.31 -2.71 1.82", "about_this_form": ["The film doesn't go back once this defect is undone, so its changes include a lasting rearrangement."], "nuclei": [{"nucleus": "¹⁷O of atom 110", "is": "the most changed O within 4 Å", "neighbours_(and_how_many_O_each_metal_has)": "Ga at 1.86 Å (4 O), In at 2.13 Å (5 O), In at 2.23 Å (5 O), In at 2.31 Å (6 O)", "from_the_defect_Å": 2.62, "in_the_perfect_film": "Ga at 1.79 Å (4 O), In at 2.10 Å (5 O), In at 2.20 Å (6 O)", "moved_from_there_Å": 0.23, "in_the_perfect_film_in_r²SCAN": {"C_Q_MHz": 5.58, "η": 0.26}, "C_Q_MHz": {"r²SCAN": 2.01, "LAK": 1.88, "HSE06": 2.09}, "η": {"r²SCAN": 0.8, "LAK": 0.81, "HSE06": 0.8}}, {"nucleus": "⁷¹Ga of atom 36", "is": "the most changed metal within 4 Å", "neighbours": "O at 1.86, 1.87, 1.88 and 1.93 Å; nearest metal Ga at 2.89 Å", "from_the_defect_Å": 2.59, "in_the_perfect_film": "O at 1.79, 1.83, 1.90 and 1.90 Å; nearest metal In at 3.16 Å", "moved_from_there_Å": 0.67, "in_the_perfect_film_in_r²SCAN": {"C_Q_MHz": 30.8, "η": 0.9}, "C_Q_MHz": {"r²SCAN": 28.9, "LAK": 29.1, "HSE06": 29.6}, "η": {"r²SCAN": 0.74, "LAK": 0.74, "HSE06": 0.76}}], "other_atoms_within_4_Å": {"columns": "the atom (and its neighbours), its distance from the defect in Å, C_Q in MHz in the perfect film in r²SCAN, the same here in r²SCAN, LAK and HSE06, and η here in r²SCAN", "rows": ["O 167 (InGa2, was In2Ga) 1.48 6.31 5.39 5.11 5.58 0.35", "Ga 33 (4 O) 1.95 17.8 -19.2 -19.0 -20.0 0.94", "O 94 (InGaZn) 2.21 6.06 6.13 5.61 6.36 0.13", "In 8 (5 O) 2.44 -302 -248 -245 -265 0.84", "Zn 54 (4 O, was 5 O) 2.62 31.9 -16.6 -16.8 -17.5 0.14", "O 95 (InGaZn, was InGa2Zn) 2.72 2.47 5.28 5.04 5.47 0.50", "O 165 (InGa2) 3.09 4.78 4.58 4.28 4.75 0.54", "In 6 (6 O, was 5 O) 3.16 207 -269 -267 -284 0.84", "O 102 (In3) 3.29 5.79 4.76 4.23 5.12 0.45", "O 79 (InGa2) 3.50 4.82 3.85 3.65 3.95 0.09", "In 16 (5 O) 3.52 234 135 133 141 0.34", "O 122 (Ga2Zn) 3.55 5.56 5.22 4.90 5.40 0.45", "O 91 (InGa2) 3.59 5.78 5.22 5.01 5.38 0.31", "O 155 (InGa2) 3.74 6.15 6.14 5.60 6.43 0.31", "O 108 (In2GaZn) 3.86 -2.52 -1.65 -1.64 -1.70 0.82", "O 106 (In2Ga) 3.99 5.56 5.66 5.18 5.90 0.88"]}, "run_times": ["r²SCAN ground state, with core levels and field gradients, in VASP, 2 runs (170 to 171 atoms): 694 to 716 s each on 16 vCPUs (AMD EPYC).", "LAK ground state, with core levels and field gradients, in VASP (170 atoms): 752 s on 16 vCPUs (AMD EPYC).", "HSE06 ground state, with core levels and field gradients, in VASP (170 atoms): 2,775 s on 16 vCPUs (Intel Xeon)."]}